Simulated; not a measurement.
{"formula": "BaAg2Te2Se6", "space_group": "P-1", "property": "orbital make-up of the electronic states", "method": {"name": "r²SCAN+rVV10, with Löwdin's projections of the states", "program": "our DFT code", "known_error": "In our tests on 61 crystals, our DFT code and VASP agreed within 0.05 eV on a centre and 1 point on a share nine times in ten, but another choice of orbitals often changes a share by 10 to 60% of itself, and typically moves a centre by 0.1 eV, or by 0.3 for an early metal's d and 0.7 for a metal's p."}, "notes": ["Our DFT code projects the states on free atoms' orbitals, made orthogonal by Löwdin's method, and our own script averages over energy, so counts and shares are approximate.", "A shell's centre is the mean energy of the middle 80% of its filled states, over all its element's atoms, and its marks are the means around their 10% and 90% points. Its count includes its share of the bonds, so a formally empty shell has one too.", "Energies are from the valence-band top, and states are counted down to −12 eV, or −17 for Ba 5p, Te 5s, Te 5p and Se 4p. A shell may have gaps between its marks, so its centre is a mean and needn't be a level. Weight in a distant band can pull a mark far out, and the centre too.", "The shares of the highest filled and the lowest empty state are means over any states that are degenerate with them. Those within 0.3 eV can differ, since a flatter band nearby can outweigh that state.", "The rest of the states lies in shells that aren't named, such as most elements' outer s, or in no orbital, as between the atoms. Most metals' empty p shells aren't projected on, so their neighbours' counts and shares take in part of that weight.", "The empty d shell of Ba is projected on for the shares, and not for the counts.", "The d shell of Ba is wide enough to take in part of the neighbours' states, so its weight in the filled states can be too high.", "These states are calculated without spin–orbit coupling, which would split Ba 5p, Se 4p and Te 5p.", "The remaining notes are on the crystal's structure and ground state.", "r²SCAN+rVV10 puts Cu's and Ag's filled d levels too high, so such a compound's gap is typically 0.6 to 1.1 eV too narrow, and can close."], "values": {"filled_shells": {"Ag 4d": {"electrons_per_atom": 9.8, "centre_eV": -3.66, "lower_mark_eV": -4.6, "upper_mark_eV": -2.2}, "Ba 5p": {"electrons_per_atom": 6.0, "centre_eV": -12.85, "lower_mark_eV": -13.6, "upper_mark_eV": -12.1}, "Te 5s": {"electrons_per_atom": 1.9, "centre_eV": -11.79, "lower_mark_eV": -14.9, "upper_mark_eV": -4.8}, "Te 5p": {"electrons_per_atom": 3.3, "centre_eV": null, "lower_mark_eV": null, "upper_mark_eV": -2.2}, "Se 4p": {"electrons_per_atom": 4.7, "centre_eV": -2.54, "lower_mark_eV": -5.3, "upper_mark_eV": -0.7}}, "shares_within_0.3_eV_of_the_valence_band_top_percent": {"Se 4p": 71, "Ag 4d": 15, "Te 5s": 5, "Te 5p": 3, "Ba 5d": 2, "the rest": 4}, "shares_within_0.3_eV_of_the_conduction_band_bottom_percent": {"Se 4p": 41, "Te 5p": 38, "Ag 4d": 2, "Ba 5d": 2, "Te 5s": 1, "the rest": 16}, "shares_of_the_highest_filled_state_percent": {"Se 4p": 73, "Ag 4d": 17, "Te 5s": 4, "Ba 5d": 2, "Te 5p": 1, "the rest": 3}, "shares_of_the_lowest_empty_state_percent": {"Se 4p": 38, "Te 5p": 38, "Ba 5d": 3, "Ag 4d": 2, "the rest": 18}}, "structure": {"cell": {"a": 6.883, "b": 7.125, "c": 7.34, "alpha": 63.59, "beta": 79.54, "gamma": 68.34}, "sites": [["Ag", "2i", 0.4915, 0.867, 0.3003], ["Ba", "1a", 0, 0, 0], ["Te", "2i", 0.0334, 0.656, 0.6627], ["Se", "2i", 0.2503, 0.5563, 0.3737], ["Se", "2i", 0.2654, 0.921, 0.6145], ["Se", "2i", 0.2863, 0.2921, 0.9619]], "relaxed_in": "r²SCAN+rVV10", "starting_structure": "a calculated one from the Alexandria database"}, "ground_state": {"method": "r²SCAN+rVV10", "program": "our DFT code", "energy_above_hull_meV_per_atom": 73, "magnetic_order": "none"}, "notes_on_the_results": {"notes": ["Part of Te 5p lies far down, among the s bands, which pull its lower mark down to −9.7 eV, and can pull its centre too, which comes out at −4.61 eV, so neither is given as a value.", "The highest energy at which Ba 5p holds most of the states is −12.43 eV, with no empty range between that and the next filled states."]}, "run_times": {"this_property": ["Our DFT code, r²SCAN+rVV10 single point with density of states, 2 runs (11 atoms, 5×5×5 k-mesh, 9×9×9 k-mesh for the density of states): 55 to 62 s each on 16 vCPUs (AMD EPYC).", "Of these, the runs added for the analysis of the shells (methods run: r²SCAN+rVV10) used 17 vCPU-minutes.", "Of these, the runs added for the analysis of the band edges (methods run: r²SCAN+rVV10) used 15 vCPU-minutes.", "A calculation may also rest on runs that weren't added for it."]}}